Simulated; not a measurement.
{"formula": "Cu2InGaTe4", "space_group": "I-4", "property": "piezoelectric response", "method": {"name": "r²SCAN+rVV10, from the Berry phases and stresses of strained cells, the Born charges and the vibrations at Γ, at 0 K, with the response to a field in r²SCAN", "program": "our DFT code", "known_error": "In our tests of r²SCAN on three crystals like wurtzite, d₃₃ was 2 to 20% from the measured one, and a soft crystal's coefficients, or those whose electrons' and atoms' parts largely cancel, can be much further off."}, "notes": ["The coefficients are the independent ones of one domain, in Voigt's notation, with x along a and y in the plane of a and b. e is for a held strain, and d for a free crystal. Both change sign in the inverted crystal.", "The values leave out spin–orbit coupling.", "The remaining notes are on the crystal's structure and ground state.", "r²SCAN+rVV10 puts Cu's and Ag's filled d levels too high, so such a compound's gap is typically 0.6 to 1.1 eV too narrow, and can close.", "With spin–orbit coupling a gap in r²SCAN+rVV10 is usually too narrow, so it needn't be nearer the real one than the gap without."], "caution": "Some of these results are doubtful; see the notes after them.", "structure": {"cell": {"a": 6.096, "c": 12.202}, "sites": [["Cu", "2a", 0, 0, 0], ["Cu", "2c", 0, 0.5, 0.25], ["In", "2b", 0, 0, 0.5], ["Ga", "2d", 0, 0.5, 0.75], ["Te", "8g", 0.2273, 0.2377, 0.1299]], "relaxed_in": "r²SCAN+rVV10", "starting_structure": "a calculated one from the Materials Project"}, "values": {"largest_longitudinal_e_C_per_m2": 0.03, "largest_longitudinal_d_pC_per_N": 0.4, "largest_shear_d_pC_per_N": 1.0, "size_of_hydrostatic_d_pC_per_N": 0.0, "largest_longitudinal_g_mV_m_per_N": 3.7, "largest_thickness_coupling_k2_percent": 0.0, "largest_shear_thickness_coupling_k2_percent": 0.0, "largest_clamped_film_e31f_C_per_m2": 0.03, "largest_harvesting_figure_GPa": 0.01, "e_C_per_m2": {"e14": -0.03, "e15": -0.01, "e31": 0.0, "e36": -0.01}, "d_pC_per_N": {"d14": -0.9, "d15": -0.3, "d31": -0.1, "d36": -0.3}, "elastic_constants_GPa": {"C11": 75.4, "C12": 44.7, "C13": 44.6, "C33": 75.3, "C44": 33.0, "C66": 33.5, "C16": 0.4}}, "ground_state": {"method": "r²SCAN+rVV10", "program": "our DFT code", "energy_above_hull_meV_per_atom": 4, "magnetic_order": "none"}, "repeats": [{"of": "piezoelectricity", "report": ["Piezoelectricity: no result. In r²SCAN+rVV10 the least direct gap is only 0.64 eV, and under 1 eV VASP's response needs more k-points than we give it time for."]}], "notes_on_the_results": {"notes": ["The longitudinal e is largest in size along (x, y, z) = (0.66, 0.48, 0.58), at −0.03 C/m². Of that, −0.63 comes from the electrons with the atoms held, and +0.60 from the atoms' shifts.", "A plate's most nearly longitudinal thickness vibration has a coupling k² of under 0.1%, however the plate is cut. A shear thickness vibration's k² is under 0.1% in any cut.", "In a film that its substrate holds in the plane, the transverse coefficient e₃₁,f, which is the charge on its faces for a stretch in the plane, is up to 0.03 C/m² in size, with the film's normal along (x, y, z) = (0.11, 0.99, 0.11). The harvesting figure e₃₁,f²/ε is under 0.1 GPa.", "In size, the largest longitudinal d is 0.4 pC/N, along (x, y, z) = (0.67, 0.46, 0.58). The largest voltage coefficient g of a plate with electrodes on its faces, which is d over the free crystal's permittivity, both along its normal, is 3.7 mV m/N, along (x, y, z) = (0.68, 0.46, 0.57). The largest shear coefficient of any cut is 1.0 pC/N in size, with the field along (x, y, z) = (0.14, 0.99, 0.00), and the shear in the plane normal to the field. The crystal isn't polar, so an equal pressure on all sides gives no polarisation.", "No total e here reaches 0.1 C/m², and two programs' values can differ by 0.02 C/m², so e and the figures that follow from it are rough."]}, "run_times": {"this_property": ["Our DFT code, r²SCAN+rVV10 finite-difference Γ-point phonons with their ground state (8 atoms, 200 k-points): 2.4 min on 16 vCPUs (AMD EPYC).", "Our DFT code, r²SCAN DFPT permittivity and Born charges with their ground state (8 atoms, 200 k-points, further k-points of its own for the field's response): 10 s on one H100 GPU.", "Our DFT code, r²SCAN+rVV10 single point with Berry-phase polarisation, 5 runs (8 atoms, 8×8×8 k-mesh): 74 s to 2.5 min each on 16 vCPUs (AMD EPYC), summing to 9.3 min.", "Together these used 3.1 vCPU-hours and 10 s of an H100."]}}